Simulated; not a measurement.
{"formula": "PdS", "space_group": "P4_2/m", "property": "core-level shift in X-ray photoemission", "of": {"line": "S 2p", "reference": "2H-TaS₂, in space group 194"}, "method": {"name": "r²SCAN without spin–orbit coupling, with a core electron taken out of one atom in a supercell of 32 atoms, and the valence electrons relaxed (ΔSCF). Our own script subtracts the reference crystal's result", "program": "VASP 6.6.1, with our DFT code and pydefect 0.10.1 for a charged supercell's images", "known_error": "In our tests on 31 lines of mostly covalent crystals with a gap and no oxygen or halogen, it missed the measured shifts by 0.3 eV on average, usually too high, and by about 0.9 in diamond, AlN and ZnS, while in ionic oxides most shifts were about 1 eV too high."}, "notes": ["The hole leaves the supercell charged. The screening part includes a correction of +0.13 eV for its periodic images, with the electrons' permittivity of 18.6 to 22.0 that our DFT code gives in r²SCAN.", "Counted from the valence band's top, as the known error's measurements of such crystals are too, a shift tells as much of that top as of the atom's charge. Counted from the Fermi level, as most spectra are, the line would lie higher by up to that top's real distance from the conduction band. The top is r²SCAN's, whose error differs between kinds of state, so a small shift between two crystals with unlike tops may be the functional's.", "A positive shift is a higher binding energy than the reference's. The initial-state part is from the level's depth in the ground state, and the screening part is positive where the hole is screened less well than in the reference. Satellites, vibrations and surfaces are left out.", "The level's depth is from the crystal's own cell, and the screening part from two runs of the supercell with the same settings, with the hole and without. There the hole's atom is a species of its own, and the others may have softer PAW files.", "The reference was calculated at its measured structure."], "caution": "The crystal's structure or ground state is in some doubt; see the notes after the results.", "values": {"binding_energy_from_the_valence_band_top_eV": 161.32, "binding_energy_shift_eV": 0.51, "initial_state_part_eV": 0.69, "screening_part_eV": -0.18, "counted_from": "the valence band's top", "reference_counted_from": "the Fermi level"}, "structure": {"cell": {"a": 6.474, "c": 6.636}, "sites": [["Pd", "2c", 0, 0.5, 0], ["Pd", "2e", 0, 0, 0.25], ["Pd", "4j", 0.468, 0.2574, 0], ["S", "8k", 0.193, 0.308, 0.2287]], "relaxed_in": "r²SCAN", "starting_structure": "a measured one from the Crystallography Open Database"}, "ground_state": {"method": "r²SCAN", "program": "our DFT code", "energy_above_hull_meV_per_atom": 0, "magnetic_order": "none"}, "notes_on_the_results": {"notes": ["The remaining notes are on the crystal's structure and ground state.", "In r²SCAN, a gap as narrow as this crystal's is often half the real one, or less."]}, "run_times": {"this_property": ["Our DFT code, r²SCAN DFPT permittivity and Born charges with their ground state (16 atoms, 128 k-points, 360-point k-mesh for the field's response in a reduced basis): 3.8 min on 16 vCPUs (AMD EPYC).", "pydefect, image-charge correction: 2 s on 4 vCPUs (Intel Xeon).", "Its runs, timed or not, include those on its reference."]}}